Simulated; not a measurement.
{"formula": "Cu2HgSnS4", "space_group": "I-42m", "property": "point defect", "of": {"defect": "Mn on Sn's site"}, "method": {"name": "r²SCAN supercell at one k-point, searched from several starting structures in PBEsol, corrected for its size, and set against HSE06's band edges", "program": "VASP 6.6.1, with our DFT code for the band edges and the permittivity, and pydefect 0.10.1 for the correction", "known_error": "Twenty-nine levels of Ti to Cu, nearly all in tetrahedral semiconductors, were 0.2 eV from measured ones on average, but both in gaps of over 3.5 eV were 0.8 too high; formation energies were 0.5 eV off for Schottky and Frenkel pairs, nearly all in halides, and a like calculation of neutral oxygen vacancies was 0.8 eV off; those tests had no host whose gap r²SCAN closes."}, "notes": ["Charges from +3 to −3 were calculated, in a supercell of 48 atoms whose images lie 10.4 Å apart. There, at one mean-value k-point, away from Γ, VASP relaxed 37 defect structures with PBEsol, and then, with r²SCAN, the best at each charge that the defect held. A relaxation stops, often at its first step in the second functional, once it is predicted to gain under 4 meV more in the first or 8 meV in the second, and that gain is counted. One that runs out of steps may have up to 50 meV left. The size correction (after Kumagai and Oba) uses a static permittivity of 18.3 to 18.4 by axis, from our DFT code's perturbation theory with r²SCAN. That functional gives this crystal next to no gap, so the permittivity is a rough one, from a coarse k-mesh that avoids the points of high symmetry.", "Where Mn has a partly filled d or f shell, its levels are less sure, since r²SCAN misplaces such a shell.", "Only the nearest neighbours are listed, so longer bonds may be left out.", "The remaining notes are on the crystal's structure and ground state.", "r²SCAN puts Cu's and Ag's filled d levels too high, so such a compound's gap is typically 0.6 to 1.1 eV too narrow, and can close."], "caution": "Some of these results are doubtful; see the notes after them.", "values": {"host_band_gap_eV": 0.69, "stable_charges": [0, -2], "further_charges_may_be_stable": true, "transition_levels": [{"charges": "0/-2", "above_valence_band_eV": null, "below_conduction_band_eV": null}], "formation_energy_with_fermi_level_at_valence_band_top_eV": {"0": null, "-2": 2.16}, "formation_energy_with_fermi_level_in_mid_gap_eV": null, "growth_for_these_energies": {"favours_the_defect": "most", "chemical_potentials_from_elements_at_0_K_eV": {"Mn": -1.9, "Sn": -0.51}, "in_equilibrium_with": ["the phases into which the crystal would decompose, in its place", "elemental Hg", "solid HgS from the Materials Project", "solid Cu₃SnS₄ from Alexandria", "solid Cu₂MnSn₃S₈ from the Materials Project"]}, "unpaired_electrons": {"0": 3, "-2": 5}}, "structure": {"cell": {"a": 5.587, "c": 10.934}, "sites": [["Cu", "4d", 0, 0.5, 0.25], ["Hg", "2a", 0, 0, 0], ["Sn", "2b", 0, 0, 0.5], ["S", "8i", 0.2399, 0.2399, 0.3588]], "relaxed_in": "r²SCAN", "starting_structure": "a calculated one from the Materials Project"}, "ground_state": {"method": "r²SCAN", "program": "our DFT code", "energy_above_hull_meV_per_atom": 6, "magnetic_order": "none"}, "notes_on_the_results": {"notes": ["Aligned by the mean electrostatic potential, HSE06's valence-band top lies 0.58 eV below r²SCAN's, and its conduction-band bottom 0.11 eV above r²SCAN's, whose gap is 0.00 eV with the supercell's settings. Since its bands meet or nearly do, r²SCAN's edges needn't be the same states as HSE06's, so whatever rests on them is rough. Spin–orbit coupling is left out, and may narrow that gap by up to a few tenths of an eV. Unless it is said below, a deep level stays put while those edges move, so its depth changes by that edge's shift.", "At a charge of 0 the hole has a wide orbital made of the band's own states, so that hole's energy is counted from the valence-band top, and moves with it from r²SCAN to HSE06. It isn't clear whether one of its orbitals shifts with a band edge from r²SCAN to HSE06, which leaves its acceptor level (between 0.06 and 0.64 eV above the valence-band top) and its formation energy unsettled.", "At a charge of 0, with three unpaired electrons and 75% of the atoms' spin on one Mn, it has 4 S at 2.32 to 2.35 Å, where Sn had 4 S at 2.44 Å. At a charge of −2, with five unpaired electrons and 94% of the atoms' spin on one Mn, it has 4 S at 2.40 Å, where Sn had 4 S at 2.44 Å.", "These energies put the crystal 6 meV per atom above its competing phases of other formulas, which is within the functional's error, so it is taken as level with them, which narrows the chemical potentials' range or fixes them.", "At a charge of −2 the defect can capture a hole from the valence-band top, which frees 0.39 eV. Its luminescence isn't settled, since its level (−1/−2) turns on whether one of its orbitals moves with a band edge, which is in doubt, so these numbers are only for information. The atoms then move, by 0.8 amu^½ Å in mass-weighted distance, and give 0.05 eV to phonons, so the emission peaks at 0.34 eV. Of that relaxation, 0.03 eV is the correction for the cell's size, mostly for the ions' polarisation beyond it. The motion and its forces are only those within the cell. They relax too little within the cell for the phonons' energy to be told from noise, but by a classical estimate the band is 0.12 eV wide at half its height at 300 K. As it came, that energy is 31 meV, for a Huang–Rhys factor of 1.6, which is only for information. The two states' parabolas cross 0.62 eV up, which is the classical barrier to capture without light. Any error in HSE06's gap passes into these energies. This capture is at the level (−1/−2), 0.39 eV above the valence-band top and 0.30 eV below the conduction-band bottom. That isn't among the levels above, since the state at a charge of −1 misses being stable by 0.12 eV where it comes nearest. In that state, with four unpaired electrons and 88% of the atoms' spin on one Mn, it has 4 S at 2.35 to 2.38 Å, where Sn had 4 S at 2.44 Å.", "These numbers aren't settled, and are only for information. With the Fermi level at the valence-band top, the formation energy came out at 2.01 eV at a charge of +1, 1.13 eV at 0 and 1.77 eV at −1. Counted from the valence-band top, the runs put the level (0/−2) at 0.52 eV. In mid-gap the formation energy came out at 1.13 eV.", "With the Fermi level at the valence-band top, the formation energy is 2.88 eV at a charge of +3. By these runs that charge is never stable, and in a larger cell the defect may not keep it."]}, "run_times": {"this_property": ["Our DFT code, r²SCAN single point (8 atoms, 75 k-points): 6 s on 4 vCPUs (AMD EPYC).", "Our DFT code, HSE06 single point with band energies, 2 runs (8 atoms, 5×5×5 k-mesh): 45 s (bands at 1 k-point) and 64 s (bands at 3 k-points) on 16 vCPUs (AMD EPYC).", "Our DFT code, HSE06 single point (8 atoms, 5×5×5 k-mesh): 38 s on 16 vCPUs (AMD EPYC).", "Our DFT code, r²SCAN single point with band energies (8 atoms, 147 k-points, bands at 4 k-points): 13 s on 4 vCPUs (Intel Xeon).", "Our DFT code, r²SCAN DFPT permittivity and Born charges with their ground state (8 atoms, 75 k-points): 9.5 min on 4 vCPUs (AMD EPYC).", "Our DFT code, r²SCAN DFPT Γ-point phonons with their ground state (8 atoms, 75 k-points): 7.8 min on 16 vCPUs (AMD EPYC).", "pydefect, finite-size charge corrections, 40 runs: 2 to 3 s each on 4 vCPUs (AMD EPYC), summing to 85 s.", "Its runs, timed or not, include those on the perfect crystal, and any on an element, but not those behind its hull of competing phases."]}}